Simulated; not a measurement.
{"formula": "CaMg3Si4O12", "space_group": "C2", "property": "large polarons", "method": {"name": "r²SCAN, by Fröhlich's model and Feynman's solution of it, from the band masses, the Born charges and the vibrations at Γ", "program": "dft", "known_error": "In our tests on six simple semiconductors and halides, the electrons' coupling lay within 20% of the value that follows from measurements in five (listed by Devreese, arXiv:cond-mat/0004497) and was half of it in CuCl (whose measured phonon we took from memory), and holes, edges of d or f bands and compounds of Pb, Bi or Po weren't tested."}, "notes": ["Masses are in electron masses, at the polar phonons' energy from each band edge, and α is the Fröhlich coupling. The model leaves out short-range forces, which can trap a carrier whatever its α.", "Here k is in the reciprocal vectors of the cell that is given.", "The remaining notes are on the crystal's structure and ground state.", "The gap in r²SCAN is typically 20 to 30% too narrow, by our tests."], "values": {"electron_frohlich_coupling": 2.09, "electron_polaron_binding_meV": 168, "electron_polaron_mass_m_e": 0.72, "hole_frohlich_coupling": 7.44, "hole_polaron_binding_meV": null, "hole_polaron_mass_m_e": null, "mean_longitudinal_polar_phonon_meV": 78}, "structure": {"cell": {"a": 9.721, "b": 8.889, "c": 5.247, "beta": 107.2}, "sites": [["Ca", "2a", 0, 0.0005, 0], ["Mg", "2a", 0, 0.6086, 0], ["Mg", "2b", 0, 0.447, 0.5], ["Mg", "2b", 0, 0.7966, 0.5], ["Si", "4c", 0.2068, 0.2908, 1.0033], ["Si", "4c", 0.2103, 0.1064, 0.5109], ["O", "4c", 0.1157, 0.6105, 0.3944], ["O", "4c", 0.1199, 0.7896, 0.8969], ["O", "4c", 0.1231, 0.4432, 0.8887], ["O", "4c", 0.1388, 0.9467, 0.4226], ["O", "4c", 0.1476, 0.2179, 0.2443], ["O", "4c", 0.1495, 0.1699, 0.7521]], "relaxed_in": "r²SCAN", "starting_structure": "a calculated one from the Materials Project"}, "ground_state": {"method": "r²SCAN", "program": "dft", "energy_above_hull_meV_per_atom": 16, "magnetic_order": "none"}, "notes_on_the_results": {"notes": ["ε∞ is 2.78 and ε₀ is 7.34, and 1/ε∞ − 1/ε₀, as a mean over directions, is 0.223. The longitudinal polar modes that screen most lie between 39 and 139 meV. One mean stands for them only roughly.", "Electrons, at Γ: the conductivity mass is 0.48, and α uses ⟨√m⟩² = 0.47. Summed over the polar modes, α is 2.09, and with a mean phonon of 78 meV the length √(ħ/2mω) is 10.2 Å. The polaron is bound by 168 meV, and its mass is 0.72.", "Holes, at a point near k = (0, 0.4, 0): the conductivity mass is 5.2, and α uses ⟨√m⟩² = 6.0. Summed over the polar modes, α is 7.44, and with a mean phonon of 79 meV the length √(ħ/2mω) is 2.8 Å. The polaron is bound by 689 meV, and its mass is 200. With the band's anisotropy, the coupling adds to the polaron's mass, to first order, as α = 10.64 would in a round band. By direction and band, the masses run from about 1.8 to 29 or more, so one mass stands for them only roughly. The polaron's binding and mass count as no value, since so strongly coupled a carrier may well trap itself and hop, which a large polaron's model doesn't describe. Many carriers would lie further from the edge than the band was followed, so the conductivity mass and the polaron's mass are rough.", "Each band within 0.12 eV of an edge is calculated out to 0.4 Å⁻¹ from it, and interpolated smoothly between the calculated directions. The conductivity mass is from the carriers' mean squared speed in those bands, by Boltzmann's weights. Their kT is set to two fifths of the phonons' energy, so that a parabolic band's current would be carried at that energy.", "For the coupling and the range of masses, a band is taken as a parabola in each direction, which understates α and the polaron's mass where it flattens further out. Where it doesn't reach the phonons' energy, the parabola is fitted where it comes nearest to that, and is rough. In the coupling, a split-off band counts by its Boltzmann factor at 300 K, or is left out if it's over 0.04 eV away and flat in some direction. A polaron's mass is the conductivity mass times the factor that Feynman's whole solution gives for the ellipsoid that best fits its band."]}, "run_times": {"this_property": ["r²SCAN DFPT Γ-point phonons, permittivity and Born charges with their ground state (20 atoms, 45 k-points, further k-points of its own for the field's response): 1.9 min on 4 vCPUs (AMD EPYC 9R45).", "r²SCAN single point with band energies, 2 runs (20 atoms, 45 k-points): 13 s (bands at 196 k-points) and 14 s (bands at 105 k-points) on 16 vCPUs (AMD EPYC).", "Together these used 15 vCPU-minutes."]}}